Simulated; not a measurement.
{"formula": "Tl3Sc3HfS8", "space_group": "R-3m", "property": "relaxed structure and formation energy", "method": {"name": "r²SCAN", "program": "our DFT code", "known_error": "On compounds other than oxides and halides in our tests, it missed measured formation enthalpies by 0.06 eV per atom and volumes by 1.6% on average. Its competing phases and elements may have used any of our builds. Put on one zero, their energies agreed within 0.13 meV per atom in nine of ten, but about one magnetic run in fifty ended in another state."}, "notes": ["A learned potential took the relaxation's first steps, and DFT finished it. No distortion of lower symmetry was looked for, except any that an order of spins or orbitals brings, so the crystal may be unstable against one.", "The values with spin–orbit coupling rest on a further run, with no atom moved. All the others leave it out. In our tests on six compounds, our DFT code and VASP differed by 0.01 eV per atom on average in the coupling's effect on the formation energy.", "The hull is built from a list of measured and predicted phases of these elements, in the same method. Most of those were relaxed by a learned potential and then loosely by DFT, which in a few left the potential's cell as it was.", "In our tests the cohesive energies of 22 transition metals missed by 0.4 eV per atom on average, and a compound carries its elements' errors in proportion.", "Without spin–orbit coupling, which lowers free atoms of Tl, Pb, Bi and Po, the cohesive energy is too high.", "A label such as S1 counts that element's sites, in the structure's order.", "Our list of phases has no other structure of this formula, so none was compared."], "caution": "Some of these results are doubtful; see the notes after them.", "structure": {"cell": {"a": 7.492, "c": 22.659}, "sites": [["Tl", "9d", 0.5, 0, 0.5], ["Sc", "9e", 0.5, 0, 0], ["Hf", "3a", 0, 0, 0], ["S", "6c", 0, 0, 0.271], ["S", "18h", 0.1644, 0.8356, 0.0626]], "relaxed_in": "r²SCAN", "before_relaxation": {"source": "a calculated one from the Alexandria database", "space_group": "R-3m", "cell": {"a": 7.511, "c": 22.728}, "sites": [["Tl", "9d", 0.5, 0, 0.5], ["Sc", "9e", 0.5, 0, 0], ["Hf", "3a", 0, 0, 0], ["S", "6c", 0, 0, 0.2709], ["S", "18h", 0.1643, 0.8357, 0.0626]]}}, "values": {"formation_energy_eV_per_atom": -1.651, "energy_above_hull_meV_per_atom": 0, "cohesive_energy_eV_per_atom": 4.87, "band_gap_eV": 1.17, "gap_is_direct": true, "least_direct_gap_eV": 1.17, "density_g_per_cm3": 5.35, "volume_Å3_per_atom": 24.48, "magnetic_order": "none", "formation_energy_with_spin_orbit_eV_per_atom": -1.619, "band_gap_with_spin_orbit_eV": 1.09, "least_direct_gap_with_spin_orbit_eV": 1.09, "dimensions_of_bonding": 3, "is_polar": false, "nearest_neighbours_Å": {"Hf–S": 2.56, "Sc–S": 2.58, "Tl–S": 3.19}, "neighbours": {"Tl": "6 S (4 at 3.19 and 2 at 3.20 Å) and 4 Tl at 3.75 Å", "Sc": "6 S (2 at 2.58 and 4 at 2.60 Å) [ScS₆ octahedron, angles 86 to 94°]", "Hf": "6 S at 2.56 Å [HfS₆ octahedron]", "S1": "3 Sc at 2.58 Å and 3 Tl at 3.20 Å", "S2": "1 Hf at 2.56 Å, 2 Sc at 2.60 Å and 2 Tl at 3.19 Å"}, "shortest_distances_of_other_pairs_Å": {"Sc–Sc": 3.75, "Sc–Hf": 3.75}, "lowest_mixture_of_other_formulas": [{"formula": "Tl2Sc2HfS6", "space_group": "C2/m", "share_of_atoms": 0.733, "formation_energy_eV_per_atom": -1.672, "structure_is_from": "Alexandria"}, {"formula": "TlScS2", "space_group": "P6_3/mmc", "share_of_atoms": 0.267, "formation_energy_eV_per_atom": -1.594, "structure_is_from": "the Materials Project"}], "energy_above_that_mixture_meV_per_atom": 0}, "notes_on_the_results": {"notes": ["Through its 6 S, Tl shares edges with 4 Tl, 4 Sc and 2 Hf, and corners with 6 Sc. Through its 6 S, Sc shares edges with 4 Tl, 4 Sc and 2 Hf, and corners with 6 Tl. Through its 6 S, Hf shares edges with 6 Tl and 6 Sc.", "The formation energy is relative to hcp Tl, hcp Sc (ferromagnetic in r²SCAN, unlike the real metal; the moments lower that metal by about 40 meV per Sc atom), hcp Hf and orthorhombic S₈.", "The relaxed crystal is itself among the listed phases, one from Alexandria.", "No moments survive from a start with parallel spins.", "The band gap is direct, at the zone-boundary point k = (0, 0, 1.5). Here k is in the reciprocal axes of the conventional cell.", "Without spin–orbit coupling, a narrow gap in r²SCAN of a compound of Sb, Te, Hg or Tl can be too wide as well as too narrow."]}, "run_times": {"relaxation_and_ground_state": ["The learned potential PET-MAD, first guess at the structure, which DFT may not use (15 atoms): 9 s on 4 vCPUs (Intel Xeon).", "Our DFT code, r²SCAN single point, 2 runs (15 atoms, 25 k-points): 4 s and 7 s (spin-polarised) on 4 vCPUs (AMD EPYC).", "Our DFT code, r²SCAN relaxation (15 atoms, 25 k-points, 5 steps): 27 s on 4 vCPUs (Intel Xeon).", "Our DFT code, r²SCAN relaxation (15 atoms, 100 k-points, 2 steps): 8 s on 16 vCPUs (Intel Xeon).", "Our DFT code, r²SCAN single point with band energies, 2 runs (15 atoms, 25 k-points): 4 s (bands at 3 k-points) and 29 s (bands at 39 k-points) on 4 vCPUs.", "Our DFT code, r²SCAN+SOC single point with band energies (15 atoms, 25 k-points, bands at 8 k-points): 12 s on 16 vCPUs (Intel Xeon).", "Together these used 11 vCPU-minutes."]}}